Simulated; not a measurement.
{"formula": "Sn(SH)I", "space_group": "C2/m", "property": "relaxed structure and formation energy", "method": {"name": "r²SCAN+rVV10", "program": "our DFT code", "known_error": "On molecular and organic crystals with hydrogen in our tests, none with a Hubbard U, it put 14 formation energies 0.1 eV per atom below their measured enthalpies, and made volumes 5% too small, on average. Its competing phases and elements may have used any of our builds. Put on one zero, their energies agreed within 0.13 meV per atom in nine of ten, but about one magnetic run in fifty ended in another state."}, "notes": ["A learned potential took the relaxation's first steps, and DFT finished it. No distortion of lower symmetry was looked for, except any that an order of spins or orbitals brings, so the crystal may be unstable against one.", "The values with spin–orbit coupling rest on a further run, with no atom moved. All the others leave it out. In our tests on six compounds, our DFT code and VASP differed by 0.01 eV per atom on average in the coupling's effect on the formation energy.", "The hull is built from a list of measured and predicted phases of these elements, in the same method. Most of those were relaxed by a learned potential and then loosely by DFT, which in a few left the potential's cell as it was.", "The formation energy leaves out zero-point energy, which matters with so much hydrogen.", "Our list of phases has no other structure of this formula, so none was compared.", "The gap in r²SCAN+rVV10 is typically 20 to 30% too narrow, by our tests."], "structure": {"cell": {"a": 12.116, "b": 4.294, "c": 8.982, "beta": 119.62}, "sites": [["Sn", "4i", 0.1964, 0, 0.2091], ["H", "4i", 0.0872, 0, 0.6175], ["S", "4i", 0.1824, 0, 0.5807], ["I", "4i", 0.4176, 0, 0.1458]], "relaxed_in": "r²SCAN+rVV10", "before_relaxation": {"source": "a calculated one, made by putting other elements into a structure from the Materials Project or the Crystallography Open Database and relaxing it with the learned potential PET-OMat", "space_group": "C2/m", "cell": {"a": 12.689, "b": 4.357, "c": 9.142, "beta": 118.29}, "sites": [["Sn", "4i", 0.2071, 0, 0.2087], ["H", "4i", 0.0887, 0, 0.6154], ["S", "4i", 0.1829, 0, 0.5845], ["I", "4i", 0.4135, 0, 0.1354]]}}, "values": {"formation_energy_eV_per_atom": -0.368, "energy_above_hull_meV_per_atom": 33, "cohesive_energy_eV_per_atom": 2.95, "band_gap_eV": 1.69, "gap_is_direct": false, "least_direct_gap_eV": 1.77, "density_g_per_cm3": 4.56, "volume_Å3_per_atom": 25.39, "magnetic_order": "none", "formation_energy_with_spin_orbit_eV_per_atom": -0.357, "band_gap_with_spin_orbit_eV": 1.6, "least_direct_gap_with_spin_orbit_eV": 1.67, "dimensions_of_bonding": 1, "is_polar": false, "nearest_neighbours_Å": {"H–S": 1.35, "Sn–S": 2.76, "Sn–I": 3.0}, "neighbours": {"Sn": "2 S at 2.76 Å and 3 I (1 at 3.00 and 2 at 3.51 Å) [1 more S at 3.43 Å]", "H": "1 S at 1.35 Å, facing 1 S at 2.84 Å (S–H···S 135°)", "S": "1 H at 1.35 Å and 2 Sn at 2.76 Å (Sn–S–Sn 102°)", "I": "3 Sn (1 at 3.00 and 2 at 3.51 Å)"}, "lowest_mixture_of_other_formulas": [{"formula": "Sn2SI2", "space_group": "Pnma", "share_of_atoms": 0.625, "formation_energy_eV_per_atom": -0.536, "structure_is_from": "the Materials Project"}, {"formula": "H2S", "space_group": "Pbcm", "share_of_atoms": 0.375, "formation_energy_eV_per_atom": -0.175, "structure_is_from": "the Materials Project"}], "energy_above_that_mixture_meV_per_atom": 33}, "notes_on_the_results": {"notes": ["Through its 2 S and 3 I, Sn shares edges with 4 Sn.", "The strongest bonds, judged by their lengths, form chains, and the shortest contact between those is H–H at 2.12 Å. Between atoms other than H it is Sn–S at 3.43 Å.", "The formation energy is relative to grey Sn, H₂ molecules, orthorhombic S₈ and solid I₂.", "No moments survive from a start with parallel spins.", "The band gap is indirect, from a point near k = (0.88, 0.14, −0.01) to the zone-boundary point k = (1, 0, 0). At their nearest, the two edges' k-points lie 0.22 Å⁻¹ apart. The least direct gap lies at the zone-boundary point k = (1, 0, 0). Here k is in the reciprocal axes of the conventional cell."]}, "run_times": {"relaxation_and_ground_state": ["Our DFT code, r²SCAN+rVV10 single point, 2 runs (8 atoms): 10 s (30 k-points) and 22 s (48 k-points, spin-polarised) on 4 vCPUs (Intel Xeon).", "Our DFT code, r²SCAN+rVV10 relaxation (8 atoms, 48 k-points, 11 steps): 40 s on 4 vCPUs (Intel Xeon).", "Our DFT code, r²SCAN+rVV10 relaxation (8 atoms, 200 k-points, 7 steps): 30 s on 16 vCPUs (Intel Xeon).", "Our DFT code, r²SCAN+rVV10 single point with band energies (8 atoms, 48 k-points, bands at 106 k-points): 3 s on 16 vCPUs (AMD EPYC).", "Our DFT code, r²SCAN+rVV10 single point with band energies, 2 runs (8 atoms, 48 k-points): 12 s (bands at 14 k-points) and 14 s (bands at 15 k-points) on 4 vCPUs (Intel Xeon).", "Our DFT code, r²SCAN+rVV10+SOC single point with band energies (8 atoms, 30 k-points, bands at 11 k-points): 13 s on 16 vCPUs (Intel Xeon).", "Together these used 19 vCPU-minutes."]}}